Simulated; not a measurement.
{"formula": "CuSeCl", "space_group": "Cmce", "property": "effective masses", "method": {"name": "r²SCAN+rVV10 without spin–orbit coupling or phonons, as the bare bands' conductivity masses, averaged over each edge's carriers at 300 K", "program": "The DFT code and BoltzTraP2 26.3.1", "known_error": "We have no test on magnets, whose masses depend strongly on the functional."}, "notes": ["The layers lie in the ac plane.", "A carrier's mass is the harmonic mean over directions.", "The distance to the next band is the least at one k-point, among the states within 0.1 eV of the edge.", "Spin–orbit coupling splits a degenerate valence top, and can make the holes' density-of-states mass lighter.", "The moments are held in their order, which a real crystal may have lost at 300 K. Another order, even of nearly the same energy, can halve or double a heavy mass.", "The remaining notes are on the crystal's structure and ground state.", "r²SCAN binds monovalent Cu in halides too weakly against divalent Cu and the metal, by 0.3 to 0.5 eV for each Cu atom in our tests against measurement. So it makes the real CuCl, CuBr and CuI unstable, and halides with less Cu too stable.", "r²SCAN+rVV10 can choose the wrong magnetic order, or give one to a crystal that really has none."], "caution": "Some of these results are doubtful; see the notes after them.", "structure": {"cell": {"a": 6.264, "b": 12.848, "c": 6.861}, "sites": [["Cu", "8e", 0.25, 0.0763, 0.25], ["Se", "8f", 0, 0.05, 0.6414], ["Cl", "8f", 0, 0.1768, 0.0941]], "relaxed_in": "r²SCAN+rVV10", "starting_structure": "a calculated one from the Alexandria database"}, "values": {"electron_mass_mₑ": 0.56, "electron_masses_by_direction_mₑ": {"along a": 0.26, "along c": 0.76, "along b": 6.1}, "electron_mass_within_layers_mₑ": 0.39, "electron_density_of_states_mass_mₑ": 2.6, "effective_density_of_conduction_states_at_300_K_per_cm3": 1e+20, "distance_to_the_next_conduction_band_of_its_spin_eV": 0.0, "hole_mass_mₑ": 0.49, "hole_masses_by_direction_mₑ": {"along a": 0.34, "along c": 0.34, "along b": 4.8}, "hole_mass_within_layers_mₑ": 0.34, "hole_density_of_states_mass_mₑ": 4.2, "effective_density_of_valence_states_at_300_K_per_cm3": 2.2e+20, "distance_to_the_next_valence_band_of_its_spin_eV": 0.0}, "ground_state": {"method": "r²SCAN+rVV10", "program": "dft", "energy_above_hull_meV_per_atom": 75, "magnetic_order": "antiferromagnetic"}, "notes_on_the_results": {"notes": ["Two bands of one spin meet at the valence top, to within 5 meV.", "The gap of these bands, 0.15 eV, is well under HSE06's, 1.05, so a light band's mass is probably too light.", "The magnetic cell is twice as large as the crystal's primitive cell. That folds the bands, so the next band can be the same one, brought from another wavevector.", "The remaining notes are on the crystal's structure and ground state.", "Another structure of this formula, one from Alexandria in space group P2_1/c, lies 71 meV per atom below the crystal.", "In r²SCAN+rVV10, a gap as narrow as this crystal's is often half the real one, or less."]}, "run_times": {"this_property": ["r²SCAN+rVV10 single point with band energies, 9 runs (24 atoms, 160 k-points, spin-polarised): from 29 s (bands at 27 k-points) to 4.0 min (bands at 160 k-points) on 16 vCPUs, summing to 18 min.", "BoltzTraP2, band interpolation and Boltzmann transport (24 atoms, 16 bands, 667 irreducible k-points): 13 s on 4 vCPUs (AMD EPYC).", "Together these used 4.8 vCPU-hours."]}}